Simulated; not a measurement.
{"subject": "A step of wet etching: the Si–O bond of Si(OH)₂F–OSiH₃, attacked in water by OH⁻, with 2 further water molecules", "context": "The cluster is a free molecule that stands for one site of SiO₂, with no lattice to hold it. The etchant is met in TMAH, KOH and ammonia baths. Clusters and etchants are crossed systematically, so this needn't be a workable etch, and one step's rate isn't a film's etch rate.", "cluster_smiles": "O[Si:1](O)(F)[O:2][SiH3]", "etchant_smiles": "[OH-:3]", "numbered_atoms": "1 is the centre, 2 leaves it, and 3 or an atom like it attacks. Protons on N, O, S and halogens are free to move, so the names are of the starting forms.", "total_charge": -1, "method": {"search": "A learned potential (OrbMol-v2), with a correction for the solvent that we fitted to DFT, searched at random for the complexes, intermediates and saddles, with protons passing directly or by way of the other molecules. It kept only paths on which the named etchant breaks the named bond, though a water may bind the centre too, and which leave the cluster's other bonds whole. So an attack by another of the molecules, on another bond or on a capping group may be faster. Most of that search ran on a quicker network that we taught to copy the potential, which then refined the lowest. All structures are closed shells, so no path by way of radicals, or of the solid's own electrons and holes, was searched.", "structures_and_vibrations": "B3LYP-D4 in PySCF, in a C-PCM continuum of water with SMD's radii (but at least 2 Å for metals), then converged the lowest candidates, followed each saddle downhill to both its ends by relaxations in short steps, and gave the vibrations, by differences of its forces. Its basis is def2-SVP on H to F, and def2-TZVP on heavier atoms without the main groups' f functions, with diffuse functions on N, chalcogens and halogens. Every structure, vibration and energy here is from DFT or beyond. ", "energies": "Final energies are single points by PySCF, in the def2-TZVPD basis with density fitting, in SMD's continuum of water at 25 °C, with SMD18's radii for Br and I and at least 2 Å for each metal. Elements past Kr have def2's scalar-relativistic core potentials, and there is no other relativity, no spin–orbit coupling and no counterpoise correction. The second continuum is C-PCM, with 1.2 times the van der Waals radii (1.32 Å for H, and at least 2.4 Å for metals) and no surface tensions. The values in a vacuum are on the same structures. There most ions with two or more negative charges don't bind their last electrons, which only the basis holds in. CCSD(T) is a composite estimate of its basis limit in a vacuum, with ωB97M-V's solvation energy added: Hartree–Fock in quadruple zeta, MP2's correlation extrapolated from triple and quadruple zeta (both by PySCF), and Psi4's DLPNO-CCSD(T) less its local MP2 in triple zeta, with its normal cut-offs, but for a tight one on pairs and looser ones on triples. The bases are jun-cc-pV(n+d)Z for H, B to F and Al to Cl, cc-pwCVnZ for the d block, and aug-cc-pwCVnZ less its highest diffuse shell for the heavier p block, with core potentials from Cu on. The d block's outer cores and the heavier p block's d shells are correlated, and other cores are frozen. On 14 small reactions of ours, the local approximation was 0.014 eV (0.6% of their mean size) from canonical CCSD(T) on average, and at most 0.04 eV (3%), and bound every complex a little too weakly.", "charges_and_bond_orders": "Charges, Wiberg's bond orders (both in intrinsic atomic orbitals) and frontier levels are ωB97M-V's in SMD. Atoms are numbered by their lines in that point's own structure, and angles are in degrees.", "free_energies": "A free energy adds to each method's energy the zero-point and thermal terms of a rigid rotor and harmonic oscillator, with Grimme's free-rotor entropy for soft modes, at 1 mol/L. Each state is the lowest arrangement that was found for it, with no symmetry number or entropy of conformers, so values are for one bond. Changes of conformer and of hydrogen bonds, the moves of protons away from an intermediate's centre or within the reactants' and products' complexes, and a metal's uptake of water are all taken to be fast.", "barriers_and_rates": "The barrier is the largest rise in free energy along the path, from the separate reactants, their complex, or any intermediate that is reached before that rise's top. B3LYP-D4, with estimated thermal terms, judges which minima off the path are so reached. But where such a minimum seemed deep enough to raise the barrier, and its way in lay within about 30 kJ/mol of that top, ωB97M-V at 25 °C settles it for all methods. Every method's barrier is along the path that is lowest by ωB97M-V, which needn't be its own lowest. Rates are Eyring's, with no tunnelling or recrossing. The continuum is that of pure water at 25 °C at every temperature, which is a rough stand-in for a hot or concentrated bath, and its own entropy is counted in the energy. Bringing molecules together costs a gas's entropy here, so a barrier from the separate reactants probably grows too fast with temperature, by roughly 15 kJ/mol in 100 K, and these rates give no reliable activation energy."}, "known_errors": "These calculations missed their check against measurements, in every method. On 31 measured rates of molecules in water, ωB97M-V's barriers are 13 kJ/mol (17%) off on average, which is over a hundredfold in rate. It orders 49 of 53 clearly different pairs of molecules' rates rightly, but its differences are about as far off as the measured ones are large. Against 19 etch rates of Si, Ge and their compounds, each taken as one site's barrier, it's 27 kJ/mol (30%) off, and orders only 16 of 21 clear pairs rightly, so it doesn't predict selectivities. Its 22 activation energies are 30 kJ/mol (51%) too low on average. No molecule tested an oxidation, fluoride's attack on Si, or any bond of Si or Ge but Si–O, and nothing tested HfO₂, ZrO₂, a low-k film or any III–V compound but AlN. For Si–O bonds, ωB97M-V's barriers are 13 kJ/mol (19%) too high on average for four methylsiloxanes with H₃O⁺ and OH⁻, but 30 (30%) too low against six etch rates of silica. Water's own path also runs in such a bath, so a barrier above water's doesn't mean that this etchant slows the step. In our own tests, three new searches in place of the one, with an earlier and less thorough way of following them up, moved 102 barriers by 4 kJ/mol (6%) on average, 13 of them by over 10, and by at most 26. Converging and vibrating the structures again in a triple-zeta basis on every atom moved 21 smaller cases' barriers by 1.2 kJ/mol (1.4%) on average, and by at most 4. The forces leave out the grid's response. Adding it, on a finer grid, moved 34 structures' free energies by 0.3 kJ/mol on average (0.4% of a typical barrier), and by at most 3.", "separate_reactants": {"about": "The zero of every level is the cluster alone at 1 mol/L, and the etchant together with its waters at 1 mol/L, each in the continuum.", "cluster": {"centre": "Si2", "centre's_charge": 2.03, "centre's_neighbours": [{"atoms": "Si2–O5", "group": "O(Si), which leaves", "length_ang": 1.601, "bond_order": 0.75, "charge": -1.02, "hydrogen_bonds_accepted": 0}, {"atoms": "Si2–O1", "group": "OH", "length_ang": 1.622, "bond_order": 0.77, "charge": -0.91, "hydrogen_bonds_accepted": 0, "angle_from_the_leaving_atom": 113}, {"atoms": "Si2–O3", "group": "OH", "length_ang": 1.62, "bond_order": 0.77, "charge": -0.91, "hydrogen_bonds_accepted": 0, "angle_from_the_leaving_atom": 109}, {"atoms": "Si2–F4", "group": "F", "length_ang": 1.611, "bond_order": 0.62, "charge": -0.59, "hydrogen_bonds_accepted": 0, "angle_from_the_leaving_atom": 107}], "highest_filled_eV": -11.373, "lowest_empty_eV": 0.613, "imaginary_modes_counted_as_real_per_cm": ["38i"]}, "etchant_with_its_waters": {"molecules": "OH⁻ + 2 H₂O", "highest_filled_eV": -9.597}}, "mechanism": "associative: the centre takes a new group, and the bond breaks afterwards", "lowest_path_found": [{"point": "the reactants' complex", "molecules": "Si₂H₄O₃F⁻ + 3 H₂O", "free_energy_at_25_C_kJ_per_mol": {"ωB97M-V": -36.0, "PBE0-D3(BJ)": -37.9, "r²SCAN-D4": -39.8, "LC-ωPBE-D3(BJ)": -32.6, "CCSD(T)": -36.3, "ωB97M-V in C-PCM": -44.5}, "energy_without_thermal_terms_by_ωB97M-V_kJ_per_mol": -99.5, "centre": "Si2", "centre's_charge": 1.93, "centre's_neighbours": [{"atoms": "Si2–O5", "group": "O(Si), which leaves", "length_ang": 1.639, "bond_order": 0.69, "charge": -1.03, "hydrogen_bonds_accepted": 0}, {"atoms": "Si2–O1", "group": "OH", "length_ang": 1.639, "bond_order": 0.75, "charge": -0.95, "hydrogen_bonds_accepted": 0, "angle_from_the_leaving_atom": 106}, {"atoms": "Si2–O3", "group": "O", "length_ang": 1.575, "bond_order": 0.99, "charge": -1.09, "hydrogen_bonds_accepted": 2, "angle_from_the_leaving_atom": 115}, {"atoms": "Si2–F4", "group": "F", "length_ang": 1.636, "bond_order": 0.58, "charge": -0.61, "hydrogen_bonds_accepted": 0, "angle_from_the_leaving_atom": 102}], "imaginary_modes_counted_as_real_per_cm": ["12i"]}, {"point": "saddle 1", "what": "Between the two ends of its descents, Si2–O7 forms.", "unstable_mode_per_cm": "132i", "that_mode_mostly_changes": ["Si2–O7"], "free_energy_at_25_C_kJ_per_mol": {"ωB97M-V": 19.8, "PBE0-D3(BJ)": 21.4, "r²SCAN-D4": 12.8, "LC-ωPBE-D3(BJ)": 25.7, "CCSD(T)": 25.4, "ωB97M-V in C-PCM": 6.3}, "energy_without_thermal_terms_by_ωB97M-V_kJ_per_mol": -52.1, "centre": "Si2", "centre's_charge": 1.95, "centre's_neighbours": [{"atoms": "Si2–O5", "group": "O(Si), which leaves", "length_ang": 1.635, "bond_order": 0.7, "charge": -1.02, "hydrogen_bonds_accepted": 0}, {"atoms": "Si2–O1", "group": "OH", "length_ang": 1.632, "bond_order": 0.78, "charge": -0.93, "hydrogen_bonds_accepted": 0, "angle_from_the_leaving_atom": 118}, {"atoms": "Si2–O3", "group": "OH", "length_ang": 1.632, "bond_order": 0.77, "charge": -0.93, "hydrogen_bonds_accepted": 0, "angle_from_the_leaving_atom": 117}, {"atoms": "Si2–F4", "group": "F", "length_ang": 1.647, "bond_order": 0.56, "charge": -0.63, "hydrogen_bonds_accepted": 0, "angle_from_the_leaving_atom": 98}, {"atoms": "Si2–O7", "group": "OH", "length_ang": 2.475, "bond_order": 0.18, "charge": -0.91, "hydrogen_bonds_accepted": 2, "angle_from_the_leaving_atom": 83}]}, {"point": "intermediate 1", "what": "an adduct", "molecules": "Si₂H₆O₄F⁻ + 2 H₂O", "free_energy_at_25_C_kJ_per_mol": {"ωB97M-V": -40.8, "PBE0-D3(BJ)": -31.8, "r²SCAN-D4": -37.7, "LC-ωPBE-D3(BJ)": -35.4, "CCSD(T)": -38.2, "ωB97M-V in C-PCM": -48.5}, "energy_without_thermal_terms_by_ωB97M-V_kJ_per_mol": -118.6, "centre": "Si2", "centre's_charge": 1.9, "centre's_neighbours": [{"atoms": "Si2–O5", "group": "O(Si), which leaves", "length_ang": 1.745, "bond_order": 0.53, "charge": -1.02, "hydrogen_bonds_accepted": 1}, {"atoms": "Si2–O1", "group": "OH", "length_ang": 1.683, "bond_order": 0.69, "charge": -0.92, "hydrogen_bonds_accepted": 0, "angle_from_the_leaving_atom": 91}, {"atoms": "Si2–O3", "group": "OH", "length_ang": 1.68, "bond_order": 0.69, "charge": -0.93, "hydrogen_bonds_accepted": 0, "angle_from_the_leaving_atom": 90}, {"atoms": "Si2–F4", "group": "F", "length_ang": 1.765, "bond_order": 0.47, "charge": -0.67, "hydrogen_bonds_accepted": 0, "angle_from_the_leaving_atom": 179}, {"atoms": "Si2–O7", "group": "OH", "length_ang": 1.692, "bond_order": 0.66, "charge": -0.89, "hydrogen_bonds_accepted": 1, "angle_from_the_leaving_atom": 91}]}, {"point": "saddle 2", "what": "Between the two ends of its descents, Si2–O5 breaks.", "unstable_mode_per_cm": "99i", "that_mode_mostly_changes": ["Si2–O5"], "free_energy_at_25_C_kJ_per_mol": {"ωB97M-V": -8.6, "PBE0-D3(BJ)": -4.2, "r²SCAN-D4": -12.2, "LC-ωPBE-D3(BJ)": -2.3, "CCSD(T)": -5.2, "ωB97M-V in C-PCM": -15.1}, "energy_without_thermal_terms_by_ωB97M-V_kJ_per_mol": -77.2, "centre": "Si2", "centre's_charge": 1.95, "centre's_neighbours": [{"atoms": "Si2–O5", "group": "O(Si), which leaves", "length_ang": 2.378, "bond_order": 0.2, "charge": -1.05, "hydrogen_bonds_accepted": 2}, {"atoms": "Si2–O1", "group": "OH", "length_ang": 1.647, "bond_order": 0.74, "charge": -0.91, "hydrogen_bonds_accepted": 0, "angle_from_the_leaving_atom": 81}, {"atoms": "Si2–O3", "group": "OH", "length_ang": 1.646, "bond_order": 0.73, "charge": -0.91, "hydrogen_bonds_accepted": 0, "angle_from_the_leaving_atom": 84}, {"atoms": "Si2–F4", "group": "F", "length_ang": 1.642, "bond_order": 0.56, "charge": -0.62, "hydrogen_bonds_accepted": 0, "angle_from_the_leaving_atom": 177}, {"atoms": "Si2–O7", "group": "OH", "length_ang": 1.634, "bond_order": 0.76, "charge": -0.93, "hydrogen_bonds_accepted": 0, "angle_from_the_leaving_atom": 85}]}, {"point": "the products' complex", "molecules": "SiH₃O₃F + SiH₃O⁻ + 2 H₂O", "free_energy_at_25_C_kJ_per_mol": {"ωB97M-V": -30.5, "PBE0-D3(BJ)": -37.5, "r²SCAN-D4": -42.7, "LC-ωPBE-D3(BJ)": -26.5, "CCSD(T)": -30.1, "ωB97M-V in C-PCM": -44.0}, "energy_without_thermal_terms_by_ωB97M-V_kJ_per_mol": -100.6, "centre": "Si2", "centre's_charge": 1.99, "centre's_neighbours": [{"atoms": "Si2–O5", "group": "O(Si), which leaves", "length_ang": 3.446, "bond_order": 0, "charge": -1.03, "hydrogen_bonds_accepted": 3}, {"atoms": "Si2–O1", "group": "OH", "length_ang": 1.619, "bond_order": 0.79, "charge": -0.97, "hydrogen_bonds_accepted": 0}, {"atoms": "Si2–O3", "group": "OH", "length_ang": 1.63, "bond_order": 0.76, "charge": -0.95, "hydrogen_bonds_accepted": 0}, {"atoms": "Si2–F4", "group": "F", "length_ang": 1.61, "bond_order": 0.62, "charge": -0.59, "hydrogen_bonds_accepted": 0}, {"atoms": "Si2–O7", "group": "OH", "length_ang": 1.629, "bond_order": 0.76, "charge": -0.95, "hydrogen_bonds_accepted": 0}]}], "barrier": {"at_25_C_kJ_per_mol": {"ωB97M-V": 55.9, "PBE0-D3(BJ)": 59.3, "r²SCAN-D4": 52.6, "LC-ωPBE-D3(BJ)": 58.2, "CCSD(T)": 61.7, "ωB97M-V in C-PCM": 50.8}, "range_over_the_methods_kJ_per_mol": 10.9, "that_range_as_percent_of_ωB97M-V's_barrier": 20, "by_ωB97M-V_it_runs": "from the reactants' complex to saddle 1", "its_parts_by_ωB97M-V_kJ_per_mol": {"energy_in_a_vacuum": 32.4, "the_continuum": 15.0, "zero_point_energy": -0.7, "thermal_enthalpy": -5.5, "minus_T_times_entropy": 14.7}, "the_same_rise_by_the_structures'_B3LYP-D4_kJ_per_mol": 67.0}, "rates": [{"celsius": 25, "barrier_by_ωB97M-V_kJ_per_mol": 55.9, "log10_of_the_rate_per_second_with_1_mol_per_L_of_etchant": {"ωB97M-V": 3.0, "PBE0-D3(BJ)": 2.4, "r²SCAN-D4": 3.6, "LC-ωPBE-D3(BJ)": 2.6, "CCSD(T)": 2.0, "ωB97M-V in C-PCM": 3.9}, "log10_of_the_dilute_rate_constant_from_the_separate_reactants_by_ωB97M-V_L_per_mol_s": 9.3}, {"celsius": 80, "barrier_by_ωB97M-V_kJ_per_mol": 57.9, "log10_of_the_rate_per_second_with_1_mol_per_L_of_etchant": {"ωB97M-V": 4.3, "PBE0-D3(BJ)": 3.8, "r²SCAN-D4": 4.8, "LC-ωPBE-D3(BJ)": 3.9, "CCSD(T)": 3.4, "ωB97M-V in C-PCM": 5.1}}], "net_reaction": {"about": "That bond's reaction with the neutral reagent, between separate molecules in the continuum with no explicit water, each at 1 mol/L but for water, which is pure. Against eight measured equilibria, ωB97M-V's net reactions are 28 kJ/mol (109%) too favourable for the four in which HF replaces a borate's OH, and 6 (47%) off on average for the rest.", "smiles": "O + O[Si](O)(F)O[SiH3] >> O[SiH3] + O[Si](O)(O)F", "free_energy_at_25_C_kJ_per_mol": {"ωB97M-V": 3.5, "PBE0-D3(BJ)": 3.8, "r²SCAN-D4": 2.5, "LC-ωPBE-D3(BJ)": 5.3, "CCSD(T)": 6.0, "ωB97M-V in C-PCM": 4.3}, "energy_without_thermal_terms_by_ωB97M-V_kJ_per_mol": 18.3}, "starts_in_the_search": 10687, "series": ["Si–OSiH₃, with OH or F on the centre, in which what changes is the number of F groups on the centre", "Si(OH)₂F–OSiH₃ with each etchant"], "structures_ang": {"the separate cluster": ["O -0.941 -0.602 2.108", "Si -0.196 0.343 1.020", "O 1.367 0.497 1.417", "F -0.907 1.789 1.046", "O -0.298 -0.211 -0.478", "Si 0.208 -0.415 -2.037", "H -1.900 -0.738 2.070", "H 1.624 0.772 2.311", "H -0.472 0.583 -2.893", "H -0.159 -1.785 -2.459", "H 1.676 -0.231 -2.105"], "the reactants' complex": ["O 1.150 1.439 0.770", "Si 0.840 -0.169 0.853", "O -0.651 -0.607 0.596", "F 1.325 -0.628 2.346", "O 1.955 -0.890 -0.107", "Si 2.293 -1.441 -1.615", "O -0.933 3.079 1.360", "O -2.644 1.070 0.732", "O -1.230 -2.499 -1.160", "H 0.419 2.061 1.022", "H -3.006 1.161 -0.162", "H 3.676 -1.033 -1.965", "H 2.202 -2.920 -1.644", "H 1.350 -0.870 -2.608", "H -1.019 3.269 2.306", "H -1.891 0.399 0.651", "H -1.653 2.424 1.158", "H -1.003 -1.774 -0.506", "H -1.180 -2.072 -2.027"], "saddle 1": ["O -0.142 1.110 2.067", "Si -0.787 -0.207 1.351", "O -1.986 -0.041 0.256", "F -1.716 -0.682 2.625", "O 0.149 -1.543 1.234", "Si 0.913 -2.510 0.146", "O 0.589 0.536 -0.567", "O -1.151 0.153 -2.364", "O 1.057 2.871 0.321", "H 0.319 1.782 1.512", "H -1.768 0.066 -0.700", "H 2.246 -1.960 -0.205", "H 0.105 -2.670 -1.086", "H 1.096 -3.833 0.789", "H 1.465 0.130 -0.621", "H -1.344 1.001 -2.791", "H -0.332 0.324 -1.766", "H 0.396 3.490 -0.025", "H 0.893 1.982 -0.174"], "intermediate 1": ["O -0.221 -2.219 1.178", "Si 0.385 -0.652 1.079", "O 1.981 -0.356 0.645", "F 0.876 -0.748 2.772", "O -0.087 -0.543 -0.597", "Si -1.342 -1.190 -1.421", "O -0.628 0.644 1.474", "O 1.097 1.485 -1.988", "O -0.688 2.846 -0.224", "H -0.142 -2.604 2.062", "H 2.572 -0.321 1.410", "H -1.093 -2.606 -1.801", "H -1.516 -0.407 -2.671", "H -2.612 -1.132 -0.650", "H -0.588 0.881 2.412", "H 0.760 0.702 -1.486", "H 2.013 1.591 -1.692", "H -0.710 2.088 0.405", "H -0.058 2.540 -0.909"], "saddle 2": ["O 0.317 2.163 0.818", "Si 0.648 1.637 -0.707", "O -0.544 1.647 -1.842", "F 1.392 3.014 -1.203", "O -0.504 -0.279 0.106", "Si -2.086 -0.520 0.353", "O 1.896 0.605 -0.926", "O 1.066 -0.980 2.221", "O 1.042 -2.025 -1.091", "H -0.094 1.485 1.374", "H -1.136 0.881 -1.842", "H -2.392 -1.944 0.679", "H -2.624 0.310 1.472", "H -2.890 -0.169 -0.861", "H 1.717 -0.361 -0.969", "H 1.938 -0.617 2.007", "H 0.500 -0.734 1.444", "H 1.420 -2.610 -0.418", "H 0.333 -1.502 -0.613"], "the products' complex": ["O -1.933 -0.275 0.205", "Si -1.489 -1.811 0.466", "O -0.816 -2.509 -0.843", "F -2.828 -2.662 0.741", "O 0.162 1.129 -0.244", "Si 0.229 2.700 -0.618", "O -0.590 -1.988 1.814", "O 1.158 0.045 1.941", "O 0.974 -0.788 -1.857", "H -1.156 0.366 0.012", "H -0.114 -1.959 -1.293", "H -1.129 3.308 -0.766", "H 0.942 3.503 0.422", "H 0.946 2.945 -1.907", "H 0.104 -1.283 1.954", "H 2.068 -0.230 1.757", "H 0.853 0.525 1.110", "H 0.734 -0.004 -1.273", "H 1.886 -1.014 -1.620"]}, "run_times": ["search by a learned potential (OrbMol-v2) plus a model of solvation, 3 runs (8 to 19 atoms): 97 to 814 s each on 16 vCPUs (AMD EPYC).", "convergence of saddles, with the descents to their ends, by B3LYP-D4 in C-PCM water, in PySCF, 2 runs (19 atoms): 310 to 449 s each on 8 vCPUs (AMD EPYC).", "relaxation of the lowest candidates by B3LYP-D4 in C-PCM water, in PySCF, 3 runs (19 atoms): 181 to 264 s each on 8 vCPUs (Intel Xeon).", "vibrations by B3LYP-D4 in C-PCM water, in PySCF, 5 runs (19 atoms): 218 to 321 s each on 16 vCPUs (AMD EPYC, Intel Xeon).", "relaxation of the lowest candidates by B3LYP-D4 in C-PCM water, in PySCF, 5 runs (3 to 11 atoms): 17 to 236 s each on 4 vCPUs (AMD EPYC).", "vibrations by B3LYP-D4 in C-PCM water, in PySCF, 5 runs (3 to 11 atoms): 7 to 245 s each on 4 vCPUs (AMD EPYC).", "search by a learned potential (OrbMol-v2) plus a model of solvation, 3 runs (3 to 8 atoms): 10 to 142 s each on 4 vCPUs (AMD EPYC).", "def2-TZVPD single points in PySCF, in four functionals in SMD water, and in ωB97M-V also in C-PCM and a vacuum, 10 runs (3 to 19 atoms): 18 to 467 s each on 4 vCPUs (AMD EPYC, Intel Xeon)."]}